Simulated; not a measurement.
{"formula": "CuInO2", "space_group": "R-3m", "property": "thermal expansion", "method": {"name": "the quasi-harmonic approximation to first order (Grüneisen's relation), by finite displacements in r²SCAN", "program": "The DFT code for the forces and stresses, with our own scripts for the phonons and their sums", "known_error": "In our test of r²SCAN on 31 insulators without moments, mostly simple and all bonded in three dimensions, which left out unsettled results, the mean coefficient near 300 K was typically 9% from the measured one, and nine in ten were within 20%."}, "notes": ["Wavevectors q are in the reciprocal axes of the conventional cell.", "The remaining notes are on the crystal's structure and ground state.", "r²SCAN binds monovalent Cu in oxides too weakly against divalent Cu and the metal, by about 0.1 eV for each Cu atom in our test against measurement. So it makes Cu₂O unstable against CuO and Cu, though the real one is stable.", "r²SCAN puts Cu's and Ag's filled d levels too high, so such a compound's gap is typically 0.8 to 1.5 eV too narrow, and can close."], "values": {"mean_linear_expansion_at_300_K_1e-6_per_K": null}, "structure": {"cell": {"a": 3.307, "c": 17.318}, "sites": [["Cu", "3a", 0, 0, 0], ["In", "3b", 0, 0, 0.5], ["O", "6c", 0, 0, 0.1056]], "relaxed_in": "r²SCAN", "starting_structure": "a measured one from the Crystallography Open Database"}, "ground_state": {"method": "r²SCAN", "program": "dft", "energy_above_hull_meV_per_atom": 21, "magnetic_order": "none"}, "notes_on_the_results": {"notes": ["The expansion isn't settled, since its modes vary too much over the zone: a set of wavevectors and a finer one give mean linear coefficients of 4.3 and 3.8 × 10⁻⁶/K, and differ by up to 1.0 along an axis. Also, its modes vary so much over the zone that these wavevectors don't stand for them, to judge by the learned potentials PET-OMAD and PET-MAD, on structures that the potentials relaxed and DFT didn't. The numbers that follow may be far off, and aren't counted as results. The phonons are frozen waves at 6 special wavevectors, in supercells of up to 24 atoms, with the crystal pulled and pushed by up to 0.8%. As a check, a set that samples the zone more coarsely (2 special wavevectors, in supercells of up to 16 atoms) gives a mean coefficient of 4.3 × 10⁻⁶/K and a mean Grüneisen parameter of 0.69, both at 300 K. Along an axis the two sets' coefficients differ by up to 1.0 × 10⁻⁶/K. Both sets were chosen from the lattice alone, since none of the learned potentials could guide the choice.", "At 300 K the mean linear coefficient is 3.8 × 10⁻⁶/K: 4.9 across c and 1.5 along c. The mean coefficient is 2.4 at 200 K, 4.5 at 400 K, 4.9 at 500 K, 5.3 at 700 K, 5.5 at 1000 K and 5.6 at 1300 K, and averages 5.1 from 300 to 1000 K. The modes and the stiffness are kept as at 0 K, so above 300 K a real crystal's coefficient usually rises further than these do. At 100 K these wavevectors give −0.1, which may be far off, since they stand poorly for the lowest modes.", "At 300 K the coefficient is the mean Grüneisen parameter, 0.61, times the heat capacity, 2.43 J/(K cm³), over three times the bulk modulus, 130.0 GPa by Reuss's bound, all at the volume that zero-point motion gives at 0 K. The first two multiply to the thermal pressure coefficient, by which the pressure rises at fixed volume: 1.48 MPa/K. The full quasi-harmonic approximation, which lets the crystal soften as it swells and here, as a simplification, takes each frequency as a straight line in the strain, gives 3.9 × 10⁻⁶/K, and in insulators tends to overshoot.", "The lower half of the modes, at 138 cm⁻¹ on average and with 46% of their kinetic energy on In, have a Grüneisen parameter of 0.04, and add 0.1 × 10⁻⁶/K to the mean coefficient. For the upper half (479 cm⁻¹, 93% on O) those are 1.45 and 3.7. In the coarser set of wavevectors the parameters differ from these by up to 0.14, and the frequencies by up to 1%.", "Modes with a negative Grüneisen parameter, which stiffen as the crystal swells, take 1.7 × 10⁻⁶/K from the mean coefficient, which is 31% of what the rest adds. In the coarser set that share is 22%. They lie at 60 cm⁻¹ on average, with 51% of their kinetic energy on Cu.", "If the cell were held, the thermal pressure would grow by 1.47 across c and 1.56 along c, in MPa/K. The compliances that turn that into strain, at the volume of 0 K, are S₁₁ + S₁₂ = 5.01, S₁₃ = −1.55 and S₃₃ = 3.89 per TPa.", "Zero-point motion changes the static crystal's volume by +0.62%, and warming to 300 K by a further +0.11%, which makes 13.77 Å³ per atom. That takes the bulk modulus from the static crystal's 133.1 GPa to 129.5. The heat capacity at 300 K is 20.1 J/(K·mol of atoms) at constant volume, and 20.2 at constant pressure.", "The calculated modes' frequencies follow, in cm⁻¹ at the volume of 0 K, with each one's Grüneisen parameter under an even pressure in brackets. At q = (0, 0, 1/2), which stands for 7.4% of the zone: 2 × 17 (−3.39), 70 (1.27), 2 × 123 (−0.11), 276 (1.27), 2 × 344 (1.43), 2 × 375 (1.49), 662 (1.25), 710 (1.27). At q = (0, 0, 3/2), which stands for 3.7% of the zone: 2 × 39 (−3.31), 2 × 106 (−0.14), 172 (1.27), 224 (1.27), 2 × 348 (1.91), 2 × 373 (1.09), 657 (1.26), 716 (1.24). At q = (0, 1/3, 1/6), which stands for 22.2% of the zone: 66 (−1.79), 84 (0.11), 94 (−0.27), 134 (0.16), 204 (1.17), 239 (1.41), 334 (1.59), 409 (1.44), 410 (1.56), 476 (1.29), 609 (1.34), 634 (1.28). At q = (0, 1/3, 7/6), which stands for 22.2% of the zone: 66 (−1.54), 94 (−0.52), 127 (0.36), 129 (0.39), 170 (0.91), 260 (1.55), 321 (1.83), 416 (1.34), 424 (1.46), 454 (1.42), 583 (1.28), 667 (1.27). At q = (1/3, 0, 5/6), which stands for 22.2% of the zone: 76 (−0.96), 93 (0.40), 117 (0.18), 118 (−0.16), 197 (1.01), 240 (1.48), 352 (1.51), 399 (1.47), 403 (1.59), 469 (1.36), 593 (1.30), 656 (1.28). At q = (1/3, 1/3, 1/2), which stands for 22.2% of the zone: 67 (−2.48), 89 (−0.62), 110 (−0.16), 170 (0.96), 216 (1.15), 240 (1.43), 387 (1.79), 408 (1.53), 413 (1.52), 469 (1.20), 596 (1.28), 637 (1.32).", "In DFT the crystal has no imaginary mode at the wavevectors that were calculated for these numbers, at the volume that it has at rest. It is stable throughout the zone in the learned potentials PET-OMAD, PET-MAD and PET-OMat, on structures that the potentials relaxed and DFT didn't. Left out are defects, melting and other changes of phase, and any anharmonicity beyond the modes' shift with strain.", "A separate calculation of its harmonic spectrum, by frozen waves, found no imaginary mode at its own wavevectors."]}, "run_times": {"this_property": ["The learned potential PET-OMAD, relaxation, and quasi-harmonic phonons in supercells (4-atom unit cell): 59 s on 4 vCPUs (AMD EPYC).", "The learned potential PET-MAD, relaxation, and quasi-harmonic phonons in supercells (4-atom unit cell): 55 s on 4 vCPUs (AMD EPYC).", "The learned potential PET-OMat, relaxation, and quasi-harmonic phonons in supercells (4-atom unit cell): 51 s on 4 vCPUs (AMD EPYC).", "r²SCAN single point, 12 runs (4 atoms, 1,323 k-points): 6 to 9 s each on 4 vCPUs (AMD EPYC), summing to 97 s.", "r²SCAN single point, 108 runs: from 12 s (8 atoms, 520 k-points) to 63 s (24 atoms, 198 k-points) on 16 vCPUs, summing to 62 min.", "Together these used 17 vCPU-hours."]}}